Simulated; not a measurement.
{"series": "Guests put into the same voids of amorphous Pd₈₀Si₂₀, in which only the guest changes", "guest": "Be", "host": "amorphous Pd₈₀Si₂₀", "what": "One extra Be atom, put in turn into each cell's roomiest void and the roomiest that lies 4.5 Å or more from that, and the lowest way that was found out of the place in which it comes to rest. That can be the site of a host atom, which it has pushed away. These are single hops, often uphill or with neighbours moving too, and not a path across the film.", "method": "Plane-wave PAW DFT in our DFT code, in neutral cells at the host's own lattice, with a Gaussian smearing of 0.1 eV and no vibrational terms. r²SCAN relaxed the atoms to about 0.025 eV/Å, and ran climbing-image elastic bands to 0.06, at the one k-point (¼, ¼, ¼) and without the program's default test that a top has only one unstable direction. Its energies are single points with a search for lower electronic states, on a shifted 2×2×2 mesh, with a smooth cutoff centred on 510 eV, and are extrapolated to no smearing. PBEsol and RPBE have the same structures, scaled to the host's volume in that functional, with no relaxation or search of their own, so a very low barrier can come out negative. They start from r²SCAN's state, or for a foreign guest from V to Ni afresh, with a moment on it.", "search": "The learned potential PET-MAD-S 1.6 let the guest fall, up to six times, to any lower state that it found within 2 Å or behind a barrier under 0.3 eV. It then pulled it in up to 16 directions until it rested in a well 2 Å or more away, and relaxed up to six of those paths. r²SCAN ran up to four of the lowest. From r²SCAN's start, another learned potential then made bands to up to 32 points around the guest, and r²SCAN ran up to three of the lowest. Where r²SCAN met a lower start, both searches proposed again from there, for up to six rounds in all. r²SCAN's lowest band from the last start that moves the guest 1.8 Å or more is given, with any that ends in a well preferred.", "definitions": "The solution energy is the cell's with the guest, less the host's and that of an atom of the guest's element. Where the host relaxed to a lower state once the guest was taken out, that state is the reference (host_settled_by_eV). The barrier is the path's top over its start, and the top over the element is the sum of those two. Any settling of the glass along the path counts in its top and end. An element's reference is its crystal, relaxed in each functional: hexagonal close-packed Be. A rate is (kT/h) exp(−barrier/kT), with that prefactor assumed, for a guest that is already at the start. It ignores the hop back, and so is no rate of diffusion. Neighbours lie within 0.45 Å of the sum of the two covalent radii. Charges and volumes are Bader's, and are null where the program warned of unstable basins at or beside the guest, and for Be, whose charges proved erratic. Moments are Hirshfeld's, and in a host that is otherwise no magnet a small one on the cell alone may be an artefact. atoms_near lists those within 3.6 Å of the guest, by their x, y and z from it in Å. band is at the one k-point, and gives each image's distance of the guest from its start in Å, and its energy in eV. Of the other bands, an unfinished one was usually stopped as too high, so its top is no saddle, and one to no well ends under 0.05 eV below its top. band's_warnings are the program's own codes. estimated_change_at_a_relaxed_volume_eV comes from the pressures and the bulk modulus, and isn't included in any value.", "lab_check": "This missed its check. In 16 scored cases in Pd–Cu–Si and Fe–Ni–B glasses, the main method's mean barrier was on average 58% from the measured activation energy of diffusion (as tabulated by Faupel et al., Rev. Mod. Phys., 2003), and too low in all, where our mark was 25%. So these single hops' barriers and rates shouldn't be taken for those of long-range diffusion. Changes between guests in one glass were off by a mean of 0.84 eV, or 95% of their measured size, and 29 of the 45 over 0.3 eV had the right sign. No solution energy was checked.", "known_errors": "Sites differ, so in nitrides and carbides a case's mean solution energy has a standard error of about 0.24 eV (34% of its typical size), and its mean barrier one of 0.23 eV (18%). In other hosts those are 0.16 eV (26%) and 0.18 eV (16%). A missed path leaves a barrier too high, and a missed site leaves a solution energy too high and usually its barrier too low. A settling of the glass that no run exposed counts as binding, and leaves a solution energy too low. The later rounds of the search lowered the first round's top by over 0.1 eV in 161 of 791 voids. In 5% of hops the motion across the top is chiefly the host's, so the barrier of the guest's own step may differ. In 15 cases, a search twice as hard from another seed moved 90 solution energies by a mean of 0.24 eV (31% of their mean size): 22 down and 14 up by over 0.1 eV, and at worst by 2.0. It moved 88 barriers by a mean of 0.29 eV (22% of their mean size): 22 down and 24 up by over 0.1 eV, and at worst by 2.5. It moved those 15 cases' mean barriers by a mean of 0.16 eV (12% of their mean size). Going from the one k-point to the mesh moved 1309 barriers of voids and vacancies by a mean of 0.05 eV (5% of their mean size), and a 3×3×3 mesh then moved 16 voids' barriers by a mean of 0.02 eV (1% of their mean size). VASP's r²SCAN, on the same structures, differed from 23 barriers by a mean of 0.005 eV (0.5% of their mean size). The test of a top's order left 13 voids' barriers unchanged, 12 of them in metallic glasses. Three more, in trial cells of nitrides, gave no comparison, as the repeat found a lower start. No larger cell was tried.", "the_host": {"cells": "3 periodic cells with no surface, chosen from four or five for a low energy and no strong Bragg peak, though so small a cell can be partly ordered or demixed. Learned potentials quenched them from the melt (NEP89, under 1 GPa, at about 2 and 8 K/ps). The learned PET-MAD-S 1.6 annealed each briefly and kept whichever of 490 or more local disturbances, swaps of unlike atoms among them, lowered it, and r²SCAN relaxed it to about zero stress. Such a glass can still settle further, and a deposited film can be more porous, less pure or crystalline.", "atoms_in_a_cell": {"Pd": 80, "Si": 20}, "in_r²SCAN_without_spin": {"density_g_cm3": 10.2, "one_cell's_rough_bulk_modulus_GPa": 170, "states_at_the_Fermi_level_per_eV_and_atom": 0.42, "mean_Bader_charges_e": {"Pd": -0.27, "Si": 1.08}}}, "over_the_voids": {"solution_energy_eV": {"count": 6, "mean": {"r²SCAN": -0.68, "PBEsol": -0.82, "RPBE": -0.71}, "r²SCAN's_range": [-0.86, -0.29], "r²SCAN's_standard_error": 0.08, "methods'_agreement_beyond_0.05_eV": {"on_each_member's_sign": {"agree": 6, "disagree": 0}, "on_each_pair's_order": {"agree": 10, "disagree": 0, "too_close_to_tell": 5}}}, "barrier_eV": {"count": 6, "mean": {"r²SCAN": 0.64, "PBEsol": 0.72, "RPBE": 0.58}, "r²SCAN's_range": [0.33, 1.0], "r²SCAN's_standard_error": 0.1, "methods'_agreement_beyond_0.05_eV": {"on_each_member's_sign": {"agree": 6, "disagree": 0}, "on_each_pair's_order": {"agree": 14, "disagree": 1}}}, "top_over_the_element_eV": {"count": 6, "mean": {"r²SCAN": -0.04, "PBEsol": -0.11, "RPBE": -0.13}, "r²SCAN's_range": [-0.44, 0.15], "r²SCAN's_standard_error": 0.1, "methods'_agreement_beyond_0.05_eV": {"on_each_member's_sign": {"agree": 4, "disagree": 0, "too_close_to_tell": 2}, "on_each_pair's_order": {"agree": 11, "disagree": 0, "too_close_to_tell": 4}}}}, "voids": [{"cell": 1, "solution_energy_eV": {"r²SCAN": -0.67, "PBEsol": -0.82, "RPBE": -0.7}, "barrier_eV": {"r²SCAN": 0.82, "PBEsol": 0.88, "RPBE": 0.76}, "top_over_the_element_eV": {"r²SCAN": 0.15, "PBEsol": 0.06, "RPBE": 0.06}, "end_over_start_eV": {"r²SCAN": -0.15, "PBEsol": -0.14, "RPBE": -0.16}, "log10_of_the_hop's_rate_per_s": {"100 °C": {"r²SCAN": 1.9, "PBEsol": 1.0, "RPBE": 2.6, "spread": 1.6}, "400 °C": {"r²SCAN": 7.0, "PBEsol": 6.6, "RPBE": 7.5, "spread": 0.9}}, "in_r²SCAN": {"start's_distance_from_the_void_Å": 0.3, "at_the_start": {"neighbours": {"Pd": {"count": 7, "shortest_Å": 2.22, "mean_Å": 2.35}, "Si": {"count": 1, "shortest_Å": 2.4, "mean_Å": 2.4}}, "charge_e": null, "moment_μB": 0.0, "atoms_near": "Pd -0.14 2.21 -0.15; Pd -1.65 0.16 -1.55; Pd 0.92 0.78 1.93; Pd 0.36 -1.83 -1.32; Pd -1.91 0.21 1.35; Si 2.25 -0.84 0.08; Pd 0.14 -1.88 1.49; Si -1.82 -1.78 -0.01; Pd 1.54 0.40 -2.11; Pd 2.80 1.54 -0.08; Si -0.35 -0.28 -3.47"}, "host_atoms_displaced_over_1_Å_at_the_start": {}, "rise_in_the_cell's_pressure_on_insertion_GPa": 0.76, "estimated_change_at_a_relaxed_volume_eV": {"solution_energy": -0.02, "barrier": -0.03}, "at_the_top": {"neighbours": {"Pd": {"count": 5, "shortest_Å": 2.14, "mean_Å": 2.31}}, "charge_e": null, "moment_μB": 0.0, "atoms_near": "Pd 1.06 1.76 0.62; Pd -0.88 -1.13 -1.59; Pd -0.85 -0.60 2.02; Pd -1.67 1.68 0.65; Pd 0.78 1.24 -2.08; Si -0.75 -2.47 0.52; Pd 1.48 -2.39 -0.83; Pd 1.96 -0.08 2.35; Pd -3.01 -0.77 -0.05; Si 1.03 -1.02 -2.95; Pd 1.18 -2.65 1.90; Pd -2.63 0.91 -2.18; Pd 0.04 1.96 3.00; Pd 3.07 -0.47 -1.82; Si 3.22 -1.47 0.65"}, "moving_most_across_the_top": "the guest", "at_the_end": {"neighbours": {"Pd": {"count": 7, "shortest_Å": 2.15, "mean_Å": 2.31}, "Si": {"count": 1, "shortest_Å": 2.42, "mean_Å": 2.42}}, "charge_e": null, "moment_μB": 0.0}, "jump_Å": 3.6, "neighbours_left_behind": 6, "other_atoms_that_moved_over_1_Å": [], "band": [[0.0, 0.0], [0.1, 0.02], [0.2, 0.11], [0.5, 0.31], [0.9, 0.65], [1.5, 0.78], [1.9, 0.73], [2.5, 0.58], [3.0, 0.35], [3.4, -0.04], [3.6, -0.18]], "other_bands'_tops_eV": ["0.78", "0.78", "0.78", "1.10", "0.88 (to no well)"], "moved_with_spin": false, "rise_in_the_cell's_pressure_from_start_to_top_GPa": 0.53}}, {"cell": 1, "solution_energy_eV": {"r²SCAN": -0.78, "PBEsol": -0.87, "RPBE": -0.81}, "barrier_eV": {"r²SCAN": 0.63, "PBEsol": 0.66, "RPBE": 0.61}, "top_over_the_element_eV": {"r²SCAN": -0.14, "PBEsol": -0.21, "RPBE": -0.2}, "end_over_start_eV": {"r²SCAN": 0.4, "PBEsol": 0.28, "RPBE": 0.4}, "log10_of_the_hop's_rate_per_s": {"100 °C": {"r²SCAN": 4.3, "PBEsol": 4.0, "RPBE": 4.7, "spread": 0.7}, "400 °C": {"r²SCAN": 8.4, "PBEsol": 8.2, "RPBE": 8.6, "spread": 0.4}}, "in_r²SCAN": {"start's_distance_from_the_void_Å": 0.2, "at_the_start": {"neighbours": {"Pd": {"count": 7, "shortest_Å": 2.18, "mean_Å": 2.38}, "Si": {"count": 1, "shortest_Å": 2.4, "mean_Å": 2.4}}, "charge_e": null, "moment_μB": 0.0, "atoms_near": "Pd 0.64 -1.13 -1.75; Pd 0.41 0.69 2.11; Pd 1.09 2.04 -0.26; Pd -1.55 0.58 -1.66; Pd 0.34 -2.06 1.14; Si -1.97 -0.14 1.37; Pd 2.41 -0.44 0.19; Pd -2.02 -1.79 -0.45; Pd -1.69 2.14 0.75; Si -0.69 2.71 -1.61"}, "host_atoms_displaced_over_1_Å_at_the_start": {}, "rise_in_the_cell's_pressure_on_insertion_GPa": 0.91, "estimated_change_at_a_relaxed_volume_eV": {"solution_energy": -0.02, "barrier": -0.02}, "at_the_top": {"neighbours": {"Pd": {"count": 6, "shortest_Å": 2.14, "mean_Å": 2.31}}, "charge_e": null, "moment_μB": 0.0, "atoms_near": "Pd -1.93 0.34 0.86; Pd 1.10 -1.38 -1.27; Pd 1.90 1.12 -0.45; Pd 1.42 -1.03 1.41; Pd -0.97 1.27 -1.61; Si -0.85 -1.53 1.84; Pd -1.52 -2.26 -0.44; Pd 0.05 2.26 1.87; Si 0.28 2.96 -0.37; Si 2.33 1.22 2.03; Pd 1.06 0.65 -3.25; Pd -1.05 -1.47 -3.01"}, "moving_most_across_the_top": "the guest", "at_the_end": {"neighbours": {"Pd": {"count": 6, "shortest_Å": 2.18, "mean_Å": 2.3}}, "charge_e": null, "moment_μB": 0.0}, "jump_Å": 3.2, "neighbours_left_behind": 5, "other_atoms_that_moved_over_1_Å": [], "band": [[0.0, 0.0], [0.2, 0.05], [0.6, 0.23], [1.0, 0.44], [1.5, 0.54], [1.8, 0.47], [2.0, 0.53], [2.5, 0.63], [2.9, 0.54], [3.1, 0.47], [3.2, 0.46]], "other_bands'_tops_eV": ["0.78", "0.86", "0.90", "0.90", "0.46 (to no well)"], "moved_with_spin": false, "rise_in_the_cell's_pressure_from_start_to_top_GPa": 0.31}}, {"cell": 2, "solution_energy_eV": {"r²SCAN": -0.86, "PBEsol": -1.07, "RPBE": -0.86}, "barrier_eV": {"r²SCAN": 1.0, "PBEsol": 1.11, "RPBE": 0.88}, "top_over_the_element_eV": {"r²SCAN": 0.13, "PBEsol": 0.05, "RPBE": 0.02}, "end_over_start_eV": {"r²SCAN": 0.33, "PBEsol": 0.41, "RPBE": 0.3}, "log10_of_the_hop's_rate_per_s": {"100 °C": {"r²SCAN": -0.6, "PBEsol": -2.2, "RPBE": 1.0, "spread": 3.2}, "400 °C": {"r²SCAN": 5.7, "PBEsol": 4.8, "RPBE": 6.5, "spread": 1.7}}, "in_r²SCAN": {"start's_distance_from_the_void_Å": 0.4, "at_the_start": {"neighbours": {"Pd": {"count": 8, "shortest_Å": 2.27, "mean_Å": 2.46}, "Si": {"count": 1, "shortest_Å": 2.52, "mean_Å": 2.52}}, "charge_e": null, "moment_μB": 0.0, "atoms_near": "Pd -0.08 -2.27 -0.01; Pd -0.35 -0.21 2.25; Pd -0.25 2.15 0.77; Pd -0.79 1.28 -1.78; Si 1.40 1.84 -1.00; Pd -2.46 0.27 0.61; Pd 2.28 -0.92 -0.74; Pd 2.14 0.92 1.23; Si 0.49 -1.27 -2.28; Pd -1.89 -1.12 -1.70; Pd 1.88 -1.96 2.02; Pd 1.79 0.60 -3.06"}, "host_atoms_displaced_over_1_Å_at_the_start": {}, "rise_in_the_cell's_pressure_on_insertion_GPa": 0.62, "estimated_change_at_a_relaxed_volume_eV": {"solution_energy": -0.01, "barrier": -0.03}, "at_the_top": {"neighbours": {"Pd": {"count": 6, "shortest_Å": 2.09, "mean_Å": 2.3}}, "charge_e": null, "moment_μB": 0.0, "atoms_near": "Pd 1.37 1.41 0.71; Pd -1.84 -1.05 0.33; Pd 0.28 -0.16 -2.16; Pd 0.47 -0.93 1.99; Pd -1.59 1.57 -0.76; Pd -1.54 1.08 2.06; Si 2.42 0.54 -1.33; Pd 0.79 -2.78 -0.26; Si -2.47 -0.42 -1.92; Pd 0.88 2.46 -1.87; Pd -1.12 -2.43 -2.15"}, "moving_most_across_the_top": "the guest", "at_the_end": {"neighbours": {"Pd": {"count": 7, "shortest_Å": 2.13, "mean_Å": 2.3}, "Si": {"count": 1, "shortest_Å": 2.51, "mean_Å": 2.51}}, "charge_e": null, "moment_μB": 0.0}, "jump_Å": 3.25, "neighbours_left_behind": 6, "other_atoms_that_moved_over_1_Å": [], "band": [[0.0, 0.0], [0.2, 0.2], [0.7, 0.68], [1.5, 0.91], [2.2, 0.64], [2.6, 0.28], [2.6, 0.31], [2.6, 0.61], [2.7, 0.9], [3.1, 0.53], [3.2, 0.36]], "band's_warnings": ["neb_end_point"], "other_bands'_tops_eV": ["0.91", "0.91", "0.97", "0.97", "1.27"], "moved_with_spin": false, "rise_in_the_cell's_pressure_from_start_to_top_GPa": 0.53}}, {"cell": 2, "solution_energy_eV": {"r²SCAN": -0.71, "PBEsol": -0.83, "RPBE": -0.75}, "barrier_eV": {"r²SCAN": 0.62, "PBEsol": 0.76, "RPBE": 0.55}, "top_over_the_element_eV": {"r²SCAN": -0.09, "PBEsol": -0.07, "RPBE": -0.2}, "end_over_start_eV": {"r²SCAN": 0.43, "PBEsol": 0.51, "RPBE": 0.4}, "log10_of_the_hop's_rate_per_s": {"100 °C": {"r²SCAN": 4.6, "PBEsol": 2.6, "RPBE": 5.4, "spread": 2.8}, "400 °C": {"r²SCAN": 8.5, "PBEsol": 7.4, "RPBE": 9.0, "spread": 1.6}}, "in_r²SCAN": {"start's_distance_from_the_void_Å": 0.2, "at_the_start": {"neighbours": {"Pd": {"count": 7, "shortest_Å": 2.22, "mean_Å": 2.39}, "Si": {"count": 1, "shortest_Å": 2.33, "mean_Å": 2.33}}, "charge_e": null, "moment_μB": 0.0, "atoms_near": "Pd -2.03 0.89 -0.08; Pd -0.15 -0.25 -2.21; Si 1.00 -0.36 2.07; Pd 0.65 -2.19 0.56; Pd 2.36 0.02 0.08; Pd 0.51 2.15 -0.99; Pd 0.02 1.81 1.69; Pd -1.34 -0.74 2.16; Pd -2.22 -1.74 -1.27; Pd 1.95 -1.93 -1.85; Si -3.33 -1.00 0.75"}, "host_atoms_displaced_over_1_Å_at_the_start": {}, "rise_in_the_cell's_pressure_on_insertion_GPa": 0.9, "estimated_change_at_a_relaxed_volume_eV": {"solution_energy": -0.02, "barrier": -0.03}, "at_the_top": {"neighbours": {"Pd": {"count": 7, "shortest_Å": 2.13, "mean_Å": 2.44}}, "charge_e": null, "moment_μB": 0.0, "atoms_near": "Pd 0.63 0.79 -1.88; Pd 0.52 -0.63 1.99; Pd -2.09 -1.02 -0.49; Pd -1.68 1.64 -0.50; Pd 1.79 -1.77 -0.31; Si -1.97 -0.18 1.74; Pd 2.53 0.81 0.35; Pd -0.21 -1.73 -2.15; Pd -0.95 1.88 2.09; Pd 0.72 2.97 0.01; Si 1.49 1.91 2.15; Pd -1.54 -2.59 1.76; Si 0.85 -3.03 1.55"}, "moving_most_across_the_top": "the guest", "at_the_end": {"neighbours": {"Pd": {"count": 7, "shortest_Å": 2.16, "mean_Å": 2.39}, "Si": {"count": 1, "shortest_Å": 2.52, "mean_Å": 2.52}}, "charge_e": null, "moment_μB": 0.0}, "jump_Å": 3.12, "neighbours_left_behind": 5, "other_atoms_that_moved_over_1_Å": [], "band": [[0.0, 0.0], [0.1, 0.18], [0.1, 0.22], [0.2, 0.27], [0.8, 0.55], [1.8, 0.63], [2.5, 0.53], [2.6, 0.55], [2.7, 0.59], [2.9, 0.6], [3.1, 0.53]], "other_bands'_tops_eV": ["0.83", "0.92", "0.93", "0.94", "0.79 (unfinished)"], "moved_with_spin": false, "rise_in_the_cell's_pressure_from_start_to_top_GPa": 0.44}}, {"cell": 3, "solution_energy_eV": {"r²SCAN": -0.77, "PBEsol": -0.94, "RPBE": -0.78}, "barrier_eV": {"r²SCAN": 0.33, "PBEsol": 0.34, "RPBE": 0.29}, "top_over_the_element_eV": {"r²SCAN": -0.44, "PBEsol": -0.6, "RPBE": -0.49}, "end_over_start_eV": {"r²SCAN": 0.14, "PBEsol": 0.17, "RPBE": 0.14}, "log10_of_the_hop's_rate_per_s": {"100 °C": {"r²SCAN": 8.5, "PBEsol": 8.3, "RPBE": 9.0, "spread": 0.7}, "400 °C": {"r²SCAN": 10.7, "PBEsol": 10.6, "RPBE": 11.0, "spread": 0.4}}, "in_r²SCAN": {"start's_distance_from_the_void_Å": 0.2, "at_the_start": {"neighbours": {"Pd": {"count": 6, "shortest_Å": 2.17, "mean_Å": 2.25}, "Si": {"count": 1, "shortest_Å": 2.48, "mean_Å": 2.48}}, "charge_e": null, "moment_μB": 0.0, "atoms_near": "Pd 1.79 -0.90 -0.83; Pd 0.11 1.31 -1.78; Pd -0.97 -1.32 1.52; Pd -1.55 1.41 0.84; Pd -1.92 -0.68 -1.03; Pd 1.21 0.76 1.85; Si -0.23 -2.37 -0.69; Si 0.68 2.52 0.31; Pd -0.15 -1.26 -2.91; Pd 2.76 1.75 -0.41; Si -1.09 0.68 3.10; Pd 1.08 -3.22 1.07"}, "host_atoms_displaced_over_1_Å_at_the_start": {}, "rise_in_the_cell's_pressure_on_insertion_GPa": 0.68, "estimated_change_at_a_relaxed_volume_eV": {"solution_energy": -0.02, "barrier": -0.01}, "at_the_top": {"neighbours": {"Pd": {"count": 8, "shortest_Å": 2.17, "mean_Å": 2.53}}, "charge_e": null, "moment_μB": 0.0, "atoms_near": "Pd 1.21 -0.55 -1.71; Pd -1.78 -1.02 0.78; Pd 0.79 1.50 1.41; Si -0.88 -1.92 -1.45; Pd -1.98 1.71 0.14; Pd 2.45 -0.87 0.87; Pd 0.29 -0.97 2.56; Pd -0.49 1.55 -2.25; Pd 0.44 -2.73 0.30; Si 0.08 2.98 -0.40; Si -1.64 0.94 2.38; Pd -2.54 -0.28 -1.74; Pd 2.15 2.11 -1.07"}, "moving_most_across_the_top": "the guest", "at_the_end": {"neighbours": {"Pd": {"count": 6, "shortest_Å": 2.17, "mean_Å": 2.23}, "Si": {"count": 1, "shortest_Å": 2.46, "mean_Å": 2.46}}, "charge_e": null, "moment_μB": 0.0}, "jump_Å": 1.83, "neighbours_left_behind": 3, "other_atoms_that_moved_over_1_Å": [], "band": [[0.0, 0.0], [0.1, 0.01], [0.2, 0.05], [0.3, 0.11], [0.5, 0.18], [0.8, 0.28], [1.0, 0.31], [1.3, 0.28], [1.5, 0.21], [1.7, 0.14], [1.8, 0.12]], "other_bands'_tops_eV": ["0.97", "0.73 (unfinished)", "0.89 (unfinished)", "1.07 (unfinished)", "1.40 (unfinished)"], "moved_with_spin": false, "rise_in_the_cell's_pressure_from_start_to_top_GPa": 0.24}}, {"cell": 3, "solution_energy_eV": {"r²SCAN": -0.29, "PBEsol": -0.41, "RPBE": -0.37}, "barrier_eV": {"r²SCAN": 0.44, "PBEsol": 0.55, "RPBE": 0.41}, "top_over_the_element_eV": {"r²SCAN": 0.15, "PBEsol": 0.13, "RPBE": 0.04}, "end_over_start_eV": {"r²SCAN": -0.46, "PBEsol": -0.31, "RPBE": -0.42}, "log10_of_the_hop's_rate_per_s": {"100 °C": {"r²SCAN": 7.0, "PBEsol": 5.5, "RPBE": 7.4, "spread": 1.9}, "400 °C": {"r²SCAN": 9.9, "PBEsol": 9.1, "RPBE": 10.1, "spread": 1.0}}, "in_r²SCAN": {"start's_distance_from_the_void_Å": 0.4, "at_the_start": {"neighbours": {"Pd": {"count": 7, "shortest_Å": 2.21, "mean_Å": 2.38}, "Si": {"count": 1, "shortest_Å": 2.44, "mean_Å": 2.44}}, "charge_e": null, "moment_μB": 0.0, "atoms_near": "Pd -2.09 0.43 0.58; Pd 0.19 -0.95 -2.02; Pd 1.25 1.46 -1.21; Pd 0.32 -1.26 1.88; Pd 0.01 1.98 1.24; Si 1.98 0.76 1.20; Pd 2.31 -1.22 -0.08; Si 0.48 -2.65 -0.13; Pd -1.78 -2.02 -0.29; Si -2.05 0.17 -1.82; Pd -1.40 2.50 -1.09"}, "host_atoms_displaced_over_1_Å_at_the_start": {}, "rise_in_the_cell's_pressure_on_insertion_GPa": 0.89, "estimated_change_at_a_relaxed_volume_eV": {"solution_energy": -0.03, "barrier": -0.02}, "at_the_top": {"neighbours": {"Pd": {"count": 5, "shortest_Å": 2.09, "mean_Å": 2.18}, "Si": {"count": 1, "shortest_Å": 2.42, "mean_Å": 2.42}}, "charge_e": null, "moment_μB": 0.0, "atoms_near": "Pd 1.95 0.42 -0.63; Pd -1.42 1.32 -0.94; Pd 0.29 0.92 1.96; Pd -1.77 -0.67 1.13; Pd 0.57 -1.96 -0.96; Si -1.76 -1.14 -1.21; Si 2.25 -0.35 1.71; Pd 0.03 -0.06 -2.86; Pd 0.46 -2.06 2.18; Pd 1.68 2.76 0.53; Pd 0.96 2.62 -2.22; Pd -1.56 -3.22 0.33"}, "moving_most_across_the_top": "the guest", "at_the_end": {"neighbours": {"Pd": {"count": 7, "shortest_Å": 2.16, "mean_Å": 2.36}}, "charge_e": null, "moment_μB": 0.0}, "jump_Å": 3.32, "neighbours_left_behind": 6, "other_atoms_that_moved_over_1_Å": ["Pd 1.1"], "band": [[0.0, 0.0], [0.3, 0.04], [0.6, 0.1], [0.9, 0.22], [1.3, 0.34], [1.7, 0.25], [2.2, 0.09], [2.7, -0.2], [3.1, -0.49], [3.3, -0.56]], "other_bands'_tops_eV": ["0.34", "0.35", "0.41", "0.46", "0.60 (unfinished)"], "moved_with_spin": false, "rise_in_the_cell's_pressure_from_start_to_top_GPa": 0.39}}], "run_times": ["a search for paths on the learned potential PET-MAD-S 1.6 (101 atoms): 2,432 s on 16 vCPUs (AMD EPYC).", "r²SCAN relaxations and elastic bands in our DFT code, for a guest in a void, 12 runs (101 atoms): 59 to 114 s each on one H100.", "searches for saddles and their ends with a learned potential, and not DFT, 6 runs (101 atoms): 36 to 136 s each on one shared H100.", "searches for lower electronic states, and single points in r²SCAN, PBEsol and RPBE, in our DFT code, 7 runs (100 to 101 atoms): 33 to 122 s each on one H100.", "r²SCAN relaxation of an element's crystal in our DFT code (2 atoms): 7 s on 8 vCPUs (AMD EPYC).", "PBEsol relaxation of an element's crystal in our DFT code (2 atoms): 6 s on 8 vCPUs (AMD EPYC).", "RPBE relaxation of an element's crystal in our DFT code (2 atoms): 6 s on 8 vCPUs (AMD EPYC).", "searches for lower electronic states, and single points in r²SCAN, PBEsol and RPBE, in our DFT code, 2 runs (100 atoms): 31 to 34 s each on one H200."]}